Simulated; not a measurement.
{"formula": "Ce2Hf2O7", "space_group": "Fd-3m", "property": "Bader charges", "method": {"name": "r²SCAN+U (U = 1 eV on Ce), with Bader's analysis of the density", "program": "our DFT code", "known_error": "In our tests on over 100 crystals, our DFT code's and VASP's mean charges of an element differed by 0.01 e in the median, and by about 0.3 e at most, in perchlorates, where our DFT code's match a calculation with all the electrons."}, "notes": ["A Bader charge is not an oxidation state: in a salt it's usually smaller, and in an alloy it also counts how the atoms share the space.", "Our own script averages the atoms' charges, and gives any maximum of the density on a bond between two like atoms of a non-metal or metalloid to those atoms.", "The values leave out spin–orbit coupling.", "The remaining notes are on the crystal's structure and ground state.", "In our tests on UO₂, CeO₂ and CeF₃, the gap in r²SCAN+U was about 1 to 3 eV too narrow (against the measured gaps in Chen and Kaltsoyannis, J. Phys. Chem. C 126, 11426, 2022; Lukens et al., Chemical Science, 2023; and Itoh et al., Journal of Luminescence, 2009).", "r²SCAN+U can choose the wrong magnetic order, or give one to a crystal that really has none."], "caution": "The crystal's structure or ground state is in some doubt; see the notes after the results.", "values": {"mean_charges_e": {"Ce": 2.16, "Hf": 2.72, "O": -1.4}, "mean_basin_volumes_Å3": {"Ce": 17.6, "Hf": 10.0, "O": 14.1}}, "structure": {"origin_choice": 2, "cell": {"a": 10.717}, "sites": [["Ce", "16c", 0, 0, 0], ["Hf", "16d", 0.5, 0.5, 0.5], ["O", "8a", 0.125, 0.125, 0.125], ["O", "48f", 0.4188, 0.125, 0.125]], "relaxed_in": "r²SCAN+U (U = 1 eV on Ce)", "starting_structure": "a calculated one from the Alexandria database"}, "ground_state": {"method": "r²SCAN+U", "program": "our DFT code", "energy_above_hull_meV_per_atom": 0, "magnetic_order": "ferromagnetic", "kind_of_order_is_decided_in_this_method": false}, "notes_on_the_results": {"notes": ["The remaining notes are on the crystal's structure and ground state.", "The magnetic order is undecided, since the lowest states are too close to rank with confidence.", "The gap depends on the order: in r²SCAN+U and on the same k-points, another state, with opposed spins and no net moment, has a gap that is 0.12 eV wider."]}, "run_times": {"this_property": ["Our DFT code, r²SCAN+U single point with Bader charges (22 atoms, 128 k-points, spin-polarised): 1.7 min on 16 vCPUs (Intel Xeon)."]}}